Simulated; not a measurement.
{"series": "Quadrupole couplings: single H atoms in oxygen vacancies in amorphous Ga–Zn oxide (Ga:Zn = 5:1)", "what_changes": "the site", "about": "These values are gathered from the members' own records, and the series may have further members that aren't given here. A pair of members is compared in the methods that have both. The methods disagree on it if two put it in opposite orders, each by more than any stated margin, and it's otherwise too close to tell if one is within that margin. Signs are counted likewise. A percentage is null where the mean size is within the margin. Agreement between methods doesn't show that they're right.", "quantities": [{"quantity": "the size of ⁷¹Ga's C_Q at the nearest metal to an H on metal at charge −1 (with two electrons trapped on metals), in MHz", "methods_and_checks": ["Plane-wave PAW DFT in VASP 6.6.1, with the potentials In_d, Ga_d_GW, Zn, O and H, at 450 eV, in a periodic amorphous cell of about 72 metal atoms, made self-consistent at the one k-point (¼, ¼, ¼). Each run begins with a rough one in PBEsol, which in a charged cell gives a BRMIX warning, as it starts from neutral atoms. Every run is a single point at a structure that r²SCAN relaxed in our DFT code, in a cell that a learned potential had quenched. A defect's structure is a minimum from a search about one site. It needn't be the lowest there, nor its charge the stable one. The cell has one defect for about 100 O, and a uniform background cancels any charge. Its O are matched to the perfect film's by the least movement, which also names any vacant site, and a distance from the defect is from the nearest of that site and its H. r²SCAN and LAK are meta-GGAs, and HSE06 is a screened hybrid. A quadrupole coupling, as NMR sees it, is C_Q = eQV_zz/h, where V_zz is the largest principal value in size of the electric field gradient at the nucleus, with the atoms at rest and no spin. η is that tensor's asymmetry, from 0 to 1, and near 1 the sign of C_Q means little. Q is 2.85783 for ²H, −25.58 for ¹⁷O, 772 for ¹¹⁵In, 107 for ⁷¹Ga and 122 for ⁶⁷Zn, in mb (Pyykkö, Mol. Phys. 116, 1328, 2018), the last good to 8%. The cores are frozen, so their polarisation is left out. The atoms described are any H, any hydroxyl's O, the nearest metal to any H on metal and, where electrons are trapped, the nearby metal or pair of metals whose spheres gain most s electrons in r²SCAN. Beside an H, those must also match the metals that hold the electrons in our DFT code. If that leaves no O or no metal, the most changed one is added, which is that within 4 Å whose 1s level the defect moves most, up or down. In, Ga and Zn count as bonded to O within 2.65, 2.35 and 2.5 Å, and to H within 2.45, 2.2 and 2.25, and H to O within 1.3. Against PySCF's r²SCAN with all electrons in 11 small molecules, the gradients at In, Ga and Zn were on average 10 to 12% too small with the usual potentials, and 2 to 4% with semicore ones, which free the next s and p shells. With either they were about 4% too small at O, and 3% too large at H. In four cells of amorphous InGaZnO₄, semicore potentials raised In's by 10%, Ga's by 9% and Zn's by 4%. No value here is corrected for that. In five defects' cells with the usual potentials, a cutoff of 600 eV or four k-points moved an element's in r²SCAN by under 1% on average. No larger cell was tried, and no second code has repeated a film. Against seven measured couplings of Zn, Ga and O in crystalline oxides and hydroxides, r²SCAN's median miss was 20%, which misses our bar of 15%, LAK's 20% and HSE06's 18%. r²SCAN's were 20 to 26% too small at three Ga, 43% at the one Zn, and up to 17% too large at three O. With semicore potentials, which we tried afterwards, its median miss was 18%. We found none at In or H, or in a film."], "members": [{"member": "cell 1, site 136, Ga 20 (3 O and 1 H)", "note": "Its form is of a sort that in HSE06 is almost never as stable as charge +1, except in Ga-rich films with no In.", "HSE06": 23.9}, {"member": "cell 1, site 151, Ga 48 (3 O and 1 H)", "note": "Its form lies over another that a wider search found at its site. Its form is of a sort that in HSE06 is almost never as stable as charge +1, except in Ga-rich films with no In.", "r²SCAN": 20.6, "LAK": 20.4, "HSE06": 21.0}, {"member": "cell 1, site 151, from a later search, Ga 29 (4 O and 1 H)", "note": "Its form lies over another that a wider search found at its site. Its form is of a sort that in HSE06 is almost never as stable as charge +1, except in Ga-rich films with no In.", "r²SCAN": 11.8, "LAK": 12.0, "HSE06": 12.2}, {"note": "Its form is of a sort that in HSE06 is almost never as stable as charge +1, except in Ga-rich films with no In.", "r²SCAN": 23.4, "LAK": 23.3, "HSE06": 23.9}, {"member": "cell 2, site 115, from a later search, Ga 21 (4 O and 1 H)", "note": "Its form lies over another that a wider search found at its site. Its form is of a sort that in HSE06 is almost never as stable as charge +1, except in Ga-rich films with no In.", "r²SCAN": 11.6, "LAK": 11.6, "HSE06": 11.7}, {"note": "Its form is of a sort that in HSE06 is almost never as stable as charge +1, except in Ga-rich films with no In.", "r²SCAN": 13.6, "LAK": 13.6, "HSE06": 13.8}, {"member": "cell 3, site 162, Ga 16 (4 O and 1 H)", "note": "Its form leaves a lasting rearrangement of the film. Its form is of a sort that in HSE06 is almost never as stable as charge +1, except in Ga-rich films with no In.", "r²SCAN": 37.0, "LAK": 37.2, "HSE06": 37.9}, {"member": "cell 3, site 92, Ga 48 (3 O and 1 H)", "note": "Its form is of a sort that in HSE06 is almost never as stable as charge +1, except in Ga-rich films with no In.", "r²SCAN": 21.5, "LAK": 21.3, "HSE06": 21.9}, {"member": "cell 4, site 130, Ga 44 (3 O and 1 H)", "note": "Its form is of a sort that in HSE06 is almost never as stable as charge +1, except in Ga-rich films with no In.", "r²SCAN": 28.6, "LAK": 28.8, "HSE06": 29.1}, {"member": "cell 4, site 165, Ga 28 (3 O and 1 H)", "note": "Its form is of a sort that in HSE06 is almost never as stable as charge +1, except in Ga-rich films with no In.", "r²SCAN": 12.3, "LAK": 12.2, "HSE06": 12.9}, {"member": "cell 4, site 169, Ga 37 (4 O and 1 H)", "note": "Its form is of a sort that in HSE06 is almost never as stable as charge +1, except in Ga-rich films with no In.", "r²SCAN": 21.8, "LAK": 22.0, "HSE06": 22.4}, {"member": "cell 5, site 133, Ga 11 (3 O and 1 H)", "note": "Its form lies over another that a wider search found at its site. Its form is of a sort that in HSE06 is almost never as stable as charge +1, except in Ga-rich films with no In.", "r²SCAN": 13.2, "LAK": 13.0, "HSE06": 13.5}, {"member": "cell 5, site 72, Ga 39 (3 O and 1 H)", "note": "Its form is of a sort that in HSE06 is almost never as stable as charge +1, except in Ga-rich films with no In.", "r²SCAN": 32.1, "LAK": 32.1, "HSE06": 33.0}, {"member": "cell 5, site 85, Ga 24 (3 O and 1 H)", "note": "Its form is of a sort that in HSE06 is almost never as stable as charge +1, except in Ga-rich films with no In.", "r²SCAN": 22.3, "LAK": 22.1, "HSE06": 22.7}, {"member": "cell 6, site 113, Ga 0 (3 O and 1 H)", "note": "Its form is of a sort that in HSE06 is almost never as stable as charge +1, except in Ga-rich films with no In.", "r²SCAN": 25.2, "LAK": 25.0, "HSE06": 26.3}, {"member": "cell 6, site 142, Ga 8 (3 O and 1 H)", "note": "Its form leaves a lasting rearrangement of the film. Its form lies over another that a wider search found at its site. Its form is of a sort that in HSE06 is almost never as stable as charge +1, except in Ga-rich films with no In.", "r²SCAN": 31.7, "LAK": 31.8, "HSE06": 32.3}, {"member": "cell 7, site 72, Ga 0 (3 O and 1 H)", "note": "Its form is of a sort that in HSE06 is almost never as stable as charge +1, except in Ga-rich films with no In.", "LAK": 23.9, "HSE06": 24.6}, {"member": "cell 7, site 93, Ga 55 (4 O and 1 H)", "note": "Its form lies over another that a wider search found at its site. Its form is of a sort that in HSE06 is almost never as stable as charge +1, except in Ga-rich films with no In.", "r²SCAN": 22.6, "LAK": 22.4, "HSE06": 23.1}, {"member": "cell 8, site 132, Ga 50 (4 O and 1 H)", "note": "Its form is of a sort that in HSE06 is almost never as stable as charge +1, except in Ga-rich films with no In.", "r²SCAN": 16.8, "LAK": 17.1, "HSE06": 17.3}, {"member": "cell 8, site 133, Ga 25 (4 O and 1 H)", "note": "Its form is of a sort that in HSE06 is almost never as stable as charge +1, except in Ga-rich films with no In.", "r²SCAN": 26.3, "LAK": 26.6, "HSE06": 27.0}, {"note": "Its form is of a sort that in HSE06 is almost never as stable as charge +1, except in Ga-rich films with no In.", "r²SCAN": 6.1, "LAK": 6.2, "HSE06": 6.3}]}, {"quantity": "the size of ⁷¹Ga's C_Q at a metal with a share of the trapped electrons at charge −1 (with two electrons trapped on metals), in MHz", "methods_and_checks": ["Plane-wave PAW DFT in VASP 6.6.1, with the potentials In_d, Ga_d_GW, Zn, O and H, at 450 eV, in a periodic amorphous cell of about 72 metal atoms, made self-consistent at the one k-point (¼, ¼, ¼). Each run begins with a rough one in PBEsol, which in a charged cell gives a BRMIX warning, as it starts from neutral atoms. Every run is a single point at a structure that r²SCAN relaxed in our DFT code, in a cell that a learned potential had quenched. A defect's structure is a minimum from a search about one site. It needn't be the lowest there, nor its charge the stable one. The cell has one defect for about 100 O, and a uniform background cancels any charge. Its O are matched to the perfect film's by the least movement, which also names any vacant site, and a distance from the defect is from the nearest of that site and its H. r²SCAN and LAK are meta-GGAs, and HSE06 is a screened hybrid. A quadrupole coupling, as NMR sees it, is C_Q = eQV_zz/h, where V_zz is the largest principal value in size of the electric field gradient at the nucleus, with the atoms at rest and no spin. η is that tensor's asymmetry, from 0 to 1, and near 1 the sign of C_Q means little. Q is 2.85783 for ²H, −25.58 for ¹⁷O, 772 for ¹¹⁵In, 107 for ⁷¹Ga and 122 for ⁶⁷Zn, in mb (Pyykkö, Mol. Phys. 116, 1328, 2018), the last good to 8%. The cores are frozen, so their polarisation is left out. The atoms described are any H, any hydroxyl's O, the nearest metal to any H on metal and, where electrons are trapped, the nearby metal or pair of metals whose spheres gain most s electrons in r²SCAN. Beside an H, those must also match the metals that hold the electrons in our DFT code. If that leaves no O or no metal, the most changed one is added, which is that within 4 Å whose 1s level the defect moves most, up or down. In, Ga and Zn count as bonded to O within 2.65, 2.35 and 2.5 Å, and to H within 2.45, 2.2 and 2.25, and H to O within 1.3. Against PySCF's r²SCAN with all electrons in 11 small molecules, the gradients at In, Ga and Zn were on average 10 to 12% too small with the usual potentials, and 2 to 4% with semicore ones, which free the next s and p shells. With either they were about 4% too small at O, and 3% too large at H. In four cells of amorphous InGaZnO₄, semicore potentials raised In's by 10%, Ga's by 9% and Zn's by 4%. No value here is corrected for that. In five defects' cells with the usual potentials, a cutoff of 600 eV or four k-points moved an element's in r²SCAN by under 1% on average. No larger cell was tried, and no second code has repeated a film. Against seven measured couplings of Zn, Ga and O in crystalline oxides and hydroxides, r²SCAN's median miss was 20%, which misses our bar of 15%, LAK's 20% and HSE06's 18%. r²SCAN's were 20 to 26% too small at three Ga, 43% at the one Zn, and up to 17% too large at three O. With semicore potentials, which we tried afterwards, its median miss was 18%. We found none at In or H, or in a film."], "members": [{"member": "cell 1, site 136, Ga 34 (3 O and 1 H)", "note": "Its form is of a sort that in HSE06 is almost never as stable as charge +1, except in Ga-rich films with no In.", "r²SCAN": 23.2}, {"member": "cell 1, site 136, Ga 8 (3 O)", "note": "Its form is of a sort that in HSE06 is almost never as stable as charge +1, except in Ga-rich films with no In.", "r²SCAN": 37.1, "LAK": 38.9, "HSE06": 38.7}, {"member": "cell 1, site 151, Ga 29 (4 O)", "note": "Its form lies over another that a wider search found at its site. Its form is of a sort that in HSE06 is almost never as stable as charge +1, except in Ga-rich films with no In.", "r²SCAN": 12.6, "LAK": 13.8, "HSE06": 13.3}, {"member": "cell 1, site 151, Ga 56 (3 O)", "note": "Its form lies over another that a wider search found at its site. Its form is of a sort that in HSE06 is almost never as stable as charge +1, except in Ga-rich films with no In.", "r²SCAN": 28.2, "LAK": 29.7, "HSE06": 29.7}, {"member": "cell 1, site 151, from a later search, Ga 48 (3 O)", "note": "Its form lies over another that a wider search found at its site. Its form is of a sort that in HSE06 is almost never as stable as charge +1, except in Ga-rich films with no In.", "LAK": 25.4, "HSE06": 25.0}, {"member": "cell 1, site 154, Ga 50 (3 O)", "note": "Its form lies over another that a wider search found at its site. Its form is of a sort that in HSE06 is almost never as stable as charge +1, except in Ga-rich films with no In.", "r²SCAN": 31.5, "LAK": 33.0, "HSE06": 32.6}, {"member": "cell 1, site 154, Ga 53 (3 O and 1 H)", "note": "Its form lies over another that a wider search found at its site. Its form is of a sort that in HSE06 is almost never as stable as charge +1, except in Ga-rich films with no In.", "r²SCAN": 22.2, "LAK": 22.8, "HSE06": 22.5}, {"member": "cell 1, site 154, from a later search, Ga 50 (3 O)", "note": "Its form is of a sort that in HSE06 is almost never as stable as charge +1, except in Ga-rich films with no In.", "r²SCAN": 23.9, "LAK": 25.6, "HSE06": 24.9}, {"member": "cell 1, site 154, from a later search, Ga 53 (3 O)", "note": "Its form is of a sort that in HSE06 is almost never as stable as charge +1, except in Ga-rich films with no In.", "r²SCAN": 25.1, "LAK": 26.2, "HSE06": 26.3}, {"note": "Its form is of a sort that in HSE06 is almost never as stable as charge +1, except in Ga-rich films with no In.", "r²SCAN": 30.4, "LAK": 31.8, "HSE06": 31.7}, {"note": "Its form is of a sort that in HSE06 is almost never as stable as charge +1, except in Ga-rich films with no In.", "r²SCAN": 27.2, "LAK": 27.9, "HSE06": 28.1}, {"member": "cell 2, site 115, Ga 40 (3 O)", "note": "Its form lies over another that a wider search found at its site. Its form is of a sort that in HSE06 is almost never as stable as charge +1, except in Ga-rich films with no In.", "r²SCAN": 27.9, "LAK": 28.7, "HSE06": 28.7}, {"member": "cell 2, site 115, Ga 48 (2 O and 1 H)", "note": "Its form lies over another that a wider search found at its site. Its form is of a sort that in HSE06 is almost never as stable as charge +1, except in Ga-rich films with no In.", "r²SCAN": 16.8, "LAK": 17.6, "HSE06": 17.3}, {"member": "cell 2, site 115, from a later search, Ga 40 (3 O)", "note": "Its form lies over another that a wider search found at its site. Its form is of a sort that in HSE06 is almost never as stable as charge +1, except in Ga-rich films with no In.", "r²SCAN": 25.7, "LAK": 27.1, "HSE06": 26.8}, {"member": "cell 2, site 115, from a later search, Ga 48 (3 O)", "note": "Its form lies over another that a wider search found at its site. Its form is of a sort that in HSE06 is almost never as stable as charge +1, except in Ga-rich films with no In.", "r²SCAN": 18.5, "LAK": 19.5, "HSE06": 19.4}, {"note": "Its form is of a sort that in HSE06 is almost never as stable as charge +1, except in Ga-rich films with no In.", "r²SCAN": 30.6, "LAK": 32.0, "HSE06": 31.9}, {"note": "Its form is of a sort that in HSE06 is almost never as stable as charge +1, except in Ga-rich films with no In.", "r²SCAN": 20.1, "LAK": 21.4, "HSE06": 21.2}, {"member": "cell 3, site 145, Ga 3 (3 O)", "note": "Its form is of a sort that in HSE06 is almost never as stable as charge +1, except in Ga-rich films with no In.", "r²SCAN": 14.5, "LAK": 15.9, "HSE06": 15.1}, {"member": "cell 3, site 145, Ga 59 (2 O and 1 H)", "note": "Its form is of a sort that in HSE06 is almost never as stable as charge +1, except in Ga-rich films with no In.", "r²SCAN": 21.3, "LAK": 21.9, "HSE06": 21.7}, {"member": "cell 3, site 162, Ga 23 (3 O and 1 H)", "note": "Its form leaves a lasting rearrangement of the film. Its form is of a sort that in HSE06 is almost never as stable as charge +1, except in Ga-rich films with no In.", "r²SCAN": 39.1, "LAK": 40.2, "HSE06": 40.4}, {"member": "cell 3, site 162, Ga 57 (3 O)", "note": "Its form leaves a lasting rearrangement of the film. Its form is of a sort that in HSE06 is almost never as stable as charge +1, except in Ga-rich films with no In.", "r²SCAN": 18.7, "LAK": 19.6, "HSE06": 19.5}, {"member": "cell 3, site 92, Ga 33 (3 O)", "note": "Its form is of a sort that in HSE06 is almost never as stable as charge +1, except in Ga-rich films with no In.", "r²SCAN": 33.4, "LAK": 34.3, "HSE06": 34.6}, {"member": "cell 3, site 92, Ga 40 (3 O and 1 H)", "note": "Its form is of a sort that in HSE06 is almost never as stable as charge +1, except in Ga-rich films with no In.", "r²SCAN": 20.6, "LAK": 21.8, "HSE06": 21.7}, {"member": "cell 4, site 130, Ga 3 (3 O)", "note": "Its form is of a sort that in HSE06 is almost never as stable as charge +1, except in Ga-rich films with no In.", "r²SCAN": 28.8, "LAK": 29.7, "HSE06": 29.8}, {"member": "cell 4, site 130, Ga 55 (4 O)", "note": "Its form is of a sort that in HSE06 is almost never as stable as charge +1, except in Ga-rich films with no In.", "r²SCAN": 19.8, "LAK": 20.5, "HSE06": 20.5}, {"member": "cell 4, site 165, Ga 20 (3 O)", "note": "Its form is of a sort that in HSE06 is almost never as stable as charge +1, except in Ga-rich films with no In.", "r²SCAN": 24.1, "LAK": 25.4, "HSE06": 25.4}, {"member": "cell 4, site 165, Ga 40 (3 O)", "note": "Its form is of a sort that in HSE06 is almost never as stable as charge +1, except in Ga-rich films with no In.", "r²SCAN": 36.1, "LAK": 37.0, "HSE06": 37.9}, {"member": "cell 4, site 169, Ga 46 (3 O)", "note": "Its form is of a sort that in HSE06 is almost never as stable as charge +1, except in Ga-rich films with no In.", "r²SCAN": 31.8, "LAK": 33.0, "HSE06": 33.0}, {"member": "cell 4, site 169, Ga 53 (3 O)", "note": "Its form is of a sort that in HSE06 is almost never as stable as charge +1, except in Ga-rich films with no In.", "r²SCAN": 27.6, "LAK": 28.9, "HSE06": 28.9}, {"member": "cell 5, site 133, Ga 56 (4 O)", "note": "Its form lies over another that a wider search found at its site. Its form is of a sort that in HSE06 is almost never as stable as charge +1, except in Ga-rich films with no In.", "r²SCAN": 23.1, "LAK": 24.7}, {"member": "cell 5, site 72, Ga 25 (3 O)", "note": "Its form is of a sort that in HSE06 is almost never as stable as charge +1, except in Ga-rich films with no In.", "r²SCAN": 27.5, "LAK": 28.3, "HSE06": 28.7}, {"member": "cell 5, site 72, Ga 53 (3 O)", "note": "Its form is of a sort that in HSE06 is almost never as stable as charge +1, except in Ga-rich films with no In.", "r²SCAN": 24.9, "LAK": 26.1, "HSE06": 26.0}, {"member": "cell 5, site 85, Ga 1 (4 O)", "note": "Its form is of a sort that in HSE06 is almost never as stable as charge +1, except in Ga-rich films with no In.", "r²SCAN": 27.3, "LAK": 29.1, "HSE06": 28.4}, {"member": "cell 5, site 85, Ga 29 (3 O)", "note": "Its form is of a sort that in HSE06 is almost never as stable as charge +1, except in Ga-rich films with no In.", "r²SCAN": 27.3, "LAK": 28.0, "HSE06": 28.1}, {"member": "cell 6, site 113, Ga 54 (3 O)", "note": "Its form is of a sort that in HSE06 is almost never as stable as charge +1, except in Ga-rich films with no In.", "r²SCAN": 17.9, "LAK": 18.3, "HSE06": 18.2}, {"member": "cell 6, site 113, Ga 59 (3 O)", "note": "Its form is of a sort that in HSE06 is almost never as stable as charge +1, except in Ga-rich films with no In.", "r²SCAN": 20.6, "LAK": 21.2, "HSE06": 21.4}, {"note": "Its form lies over another that a wider search found at its site. Its form is of a sort that in HSE06 is almost never as stable as charge +1, except in Ga-rich films with no In.", "r²SCAN": 22.7, "LAK": 24.3}, {"note": "Its form lies over another that a wider search found at its site. Its form is of a sort that in HSE06 is almost never as stable as charge +1, except in Ga-rich films with no In.", "r²SCAN": 21.0, "LAK": 21.8, "HSE06": 21.7}, {"member": "cell 6, site 142, Ga 13 (3 O)", "note": "Its form leaves a lasting rearrangement of the film. Its form lies over another that a wider search found at its site. Its form is of a sort that in HSE06 is almost never as stable as charge +1, except in Ga-rich films with no In.", "r²SCAN": 27.4, "LAK": 28.2, "HSE06": 28.1}, {"member": "cell 6, site 142, Ga 15 (3 O)", "note": "Its form leaves a lasting rearrangement of the film. Its form lies over another that a wider search found at its site. Its form is of a sort that in HSE06 is almost never as stable as charge +1, except in Ga-rich films with no In.", "r²SCAN": 29.4, "LAK": 30.2, "HSE06": 30.3}, {"member": "cell 7, site 167, Ga 13 (3 O)", "note": "Its form is of a sort that in HSE06 is almost never as stable as charge +1, except in Ga-rich films with no In.", "r²SCAN": 26.3, "LAK": 27.8, "HSE06": 27.4}, {"member": "cell 7, site 167, Ga 58 (3 O)", "note": "Its form is of a sort that in HSE06 is almost never as stable as charge +1, except in Ga-rich films with no In.", "r²SCAN": 15.2, "LAK": 16.5, "HSE06": 16.1}, {"member": "cell 7, site 72, Ga 14 (3 O)", "note": "Its form is of a sort that in HSE06 is almost never as stable as charge +1, except in Ga-rich films with no In.", "r²SCAN": 26.2, "LAK": 27.6, "HSE06": 27.2}, {"member": "cell 7, site 72, Ga 28 (3 O)", "note": "Its form is of a sort that in HSE06 is almost never as stable as charge +1, except in Ga-rich films with no In.", "r²SCAN": 17.9, "LAK": 19.6, "HSE06": 18.7}, {"member": "cell 7, site 93, Ga 11 (3 O)", "note": "Its form lies over another that a wider search found at its site. Its form is of a sort that in HSE06 is almost never as stable as charge +1, except in Ga-rich films with no In.", "r²SCAN": 19.5, "LAK": 20.4, "HSE06": 20.1}, {"member": "cell 7, site 93, Ga 8 (3 O)", "note": "Its form lies over another that a wider search found at its site. Its form is of a sort that in HSE06 is almost never as stable as charge +1, except in Ga-rich films with no In.", "r²SCAN": 22.4, "HSE06": 23.3}, {"member": "cell 8, site 132, Ga 39 (3 O)", "note": "Its form is of a sort that in HSE06 is almost never as stable as charge +1, except in Ga-rich films with no In.", "r²SCAN": 15.6, "LAK": 16.9, "HSE06": 16.6}, {"member": "cell 8, site 132, Ga 59 (4 O)", "note": "Its form is of a sort that in HSE06 is almost never as stable as charge +1, except in Ga-rich films with no In.", "r²SCAN": 18.2, "LAK": 18.4, "HSE06": 18.4}, {"member": "cell 8, site 133, Ga 37 (3 O)", "note": "Its form is of a sort that in HSE06 is almost never as stable as charge +1, except in Ga-rich films with no In.", "r²SCAN": 20.5, "LAK": 21.9, "HSE06": 21.2}, {"member": "cell 8, site 133, Ga 51 (3 O and 1 H)", "note": "Its form is of a sort that in HSE06 is almost never as stable as charge +1, except in Ga-rich films with no In.", "r²SCAN": 20.8, "LAK": 22.4, "HSE06": 21.9}, {"note": "Its form is of a sort that in HSE06 is almost never as stable as charge +1, except in Ga-rich films with no In.", "r²SCAN": 21.0, "LAK": 22.3, "HSE06": 22.2}, {"note": "Its form is of a sort that in HSE06 is almost never as stable as charge +1, except in Ga-rich films with no In.", "r²SCAN": 12.5, "LAK": 14.0, "HSE06": 13.3}]}, {"quantity": "the size of ⁷¹Ga's C_Q at the nearest metal to an H on metal at charge +1, in MHz", "methods_and_checks": ["Plane-wave PAW DFT in VASP 6.6.1, with the potentials In_d, Ga_d_GW, Zn, O and H, at 450 eV, in a periodic amorphous cell of about 72 metal atoms, made self-consistent at the one k-point (¼, ¼, ¼). Each run begins with a rough one in PBEsol, which in a charged cell gives a BRMIX warning, as it starts from neutral atoms. Every run is a single point at a structure that r²SCAN relaxed in our DFT code, in a cell that a learned potential had quenched. A defect's structure is a minimum from a search about one site. It needn't be the lowest there, nor its charge the stable one. The cell has one defect for about 100 O, and a uniform background cancels any charge. Its O are matched to the perfect film's by the least movement, which also names any vacant site, and a distance from the defect is from the nearest of that site and its H. r²SCAN and LAK are meta-GGAs, and HSE06 is a screened hybrid. A quadrupole coupling, as NMR sees it, is C_Q = eQV_zz/h, where V_zz is the largest principal value in size of the electric field gradient at the nucleus, with the atoms at rest and no spin. η is that tensor's asymmetry, from 0 to 1, and near 1 the sign of C_Q means little. Q is 2.85783 for ²H, −25.58 for ¹⁷O, 772 for ¹¹⁵In, 107 for ⁷¹Ga and 122 for ⁶⁷Zn, in mb (Pyykkö, Mol. Phys. 116, 1328, 2018), the last good to 8%. The cores are frozen, so their polarisation is left out. The atoms described are any H, any hydroxyl's O, the nearest metal to any H on metal and, where electrons are trapped, the nearby metal or pair of metals whose spheres gain most s electrons in r²SCAN. Beside an H, those must also match the metals that hold the electrons in our DFT code. If that leaves no O or no metal, the most changed one is added, which is that within 4 Å whose 1s level the defect moves most, up or down. In, Ga and Zn count as bonded to O within 2.65, 2.35 and 2.5 Å, and to H within 2.45, 2.2 and 2.25, and H to O within 1.3. Against PySCF's r²SCAN with all electrons in 11 small molecules, the gradients at In, Ga and Zn were on average 10 to 12% too small with the usual potentials, and 2 to 4% with semicore ones, which free the next s and p shells. With either they were about 4% too small at O, and 3% too large at H. In four cells of amorphous InGaZnO₄, semicore potentials raised In's by 10%, Ga's by 9% and Zn's by 4%. No value here is corrected for that. In five defects' cells with the usual potentials, a cutoff of 600 eV or four k-points moved an element's in r²SCAN by under 1% on average. No larger cell was tried, and no second code has repeated a film. Against seven measured couplings of Zn, Ga and O in crystalline oxides and hydroxides, r²SCAN's median miss was 20%, which misses our bar of 15%, LAK's 20% and HSE06's 18%. r²SCAN's were 20 to 26% too small at three Ga, 43% at the one Zn, and up to 17% too large at three O. With semicore potentials, which we tried afterwards, its median miss was 18%. We found none at In or H, or in a film."], "members": [{"member": "cell 1, site 136, Ga 8 (3 O and 1 H)", "note": "Its form leaves a lasting rearrangement of the film.", "r²SCAN": 22.0, "LAK": 21.9, "HSE06": 22.6}, {"member": "cell 1, site 151, Ga 48 (3 O and 1 H)", "r²SCAN": 17.2, "LAK": 17.2, "HSE06": 17.9}, {"member": "cell 1, site 154, Ga 50 (3 O and 1 H)", "r²SCAN": 18.0, "LAK": 18.2, "HSE06": 18.3}, {"r²SCAN": 25.9, "LAK": 25.9, "HSE06": 27.5}, {"member": "cell 2, site 115, Ga 40 (3 O and 1 H)", "r²SCAN": 27.6, "LAK": 27.5, "HSE06": 28.1}, {"r²SCAN": 12.8, "LAK": 12.8, "HSE06": 12.9}, {"member": "cell 3, site 145, Ga 59 (3 O and 1 H)", "note": "Its form leaves a lasting rearrangement of the film.", "r²SCAN": 31.0, "LAK": 31.0, "HSE06": 32.0}, {"member": "cell 3, site 162, Ga 16 (4 O and 1 H)", "r²SCAN": 21.3, "LAK": 21.6, "HSE06": 22.1}, {"member": "cell 3, site 92, Ga 40 (3 O and 1 H)", "r²SCAN": 24.4, "LAK": 24.1, "HSE06": 25.0}, {"member": "cell 4, site 130, Ga 3 (3 O and 1 H)", "r²SCAN": 22.4, "LAK": 22.3, "HSE06": 23.2}, {"member": "cell 4, site 165, Ga 28 (3 O and 1 H)", "note": "Its form leaves a lasting rearrangement of the film.", "r²SCAN": 15.6, "LAK": 15.5, "HSE06": 16.4}, {"member": "cell 4, site 169, Ga 53 (3 O and 1 H)", "r²SCAN": 29.7, "LAK": 29.4, "HSE06": 30.5}, {"member": "cell 5, site 133, Ga 56 (3 O and 1 H)", "r²SCAN": 23.0, "LAK": 22.8, "HSE06": 23.3}, {"member": "cell 5, site 72, Ga 39 (3 O and 1 H)", "note": "Its form leaves a lasting rearrangement of the film.", "r²SCAN": 31.6, "LAK": 31.4, "HSE06": 32.6}, {"member": "cell 5, site 85, Ga 24 (3 O and 1 H)"}, {"member": "cell 6, site 113, Ga 0 (3 O and 1 H)", "note": "Its form leaves a lasting rearrangement of the film.", "r²SCAN": 19.2, "LAK": 19.2, "HSE06": 20.1}, {"r²SCAN": 21.5, "LAK": 21.4, "HSE06": 22.0}, {"member": "cell 6, site 142, Ga 15 (3 O and 1 H)", "note": "Its form leaves a lasting rearrangement of the film.", "r²SCAN": 26.5, "LAK": 26.6, "HSE06": 28.1}, {"member": "cell 7, site 167, Ga 13 (3 O and 1 H)", "r²SCAN": 16.2, "LAK": 16.1, "HSE06": 16.4}, {"member": "cell 7, site 72, Ga 14 (3 O and 1 H)", "r²SCAN": 17.8, "LAK": 17.7, "HSE06": 18.1}, {"member": "cell 7, site 93, Ga 11 (3 O and 1 H)", "note": "Its form leaves a lasting rearrangement of the film.", "r²SCAN": 11.8, "LAK": 11.8, "HSE06": 12.1}, {"member": "cell 8, site 132, Ga 39 (3 O and 1 H)", "r²SCAN": 8.5, "LAK": 8.4, "HSE06": 8.8}, {"member": "cell 8, site 133, Ga 51 (3 O and 1 H)", "r²SCAN": 22.7, "LAK": 22.7, "HSE06": 23.2}]}, {"quantity": "the size of ²H's C_Q at an H on metal at charge −1 (with two electrons trapped on metals), in MHz", "methods_and_checks": ["Plane-wave PAW DFT in VASP 6.6.1, with the potentials In_d, Ga_d_GW, Zn, O and H, at 450 eV, in a periodic amorphous cell of about 72 metal atoms, made self-consistent at the one k-point (¼, ¼, ¼). Each run begins with a rough one in PBEsol, which in a charged cell gives a BRMIX warning, as it starts from neutral atoms. Every run is a single point at a structure that r²SCAN relaxed in our DFT code, in a cell that a learned potential had quenched. A defect's structure is a minimum from a search about one site. It needn't be the lowest there, nor its charge the stable one. The cell has one defect for about 100 O, and a uniform background cancels any charge. Its O are matched to the perfect film's by the least movement, which also names any vacant site, and a distance from the defect is from the nearest of that site and its H. r²SCAN and LAK are meta-GGAs, and HSE06 is a screened hybrid. A quadrupole coupling, as NMR sees it, is C_Q = eQV_zz/h, where V_zz is the largest principal value in size of the electric field gradient at the nucleus, with the atoms at rest and no spin. η is that tensor's asymmetry, from 0 to 1, and near 1 the sign of C_Q means little. Q is 2.85783 for ²H, −25.58 for ¹⁷O, 772 for ¹¹⁵In, 107 for ⁷¹Ga and 122 for ⁶⁷Zn, in mb (Pyykkö, Mol. Phys. 116, 1328, 2018), the last good to 8%. The cores are frozen, so their polarisation is left out. The atoms described are any H, any hydroxyl's O, the nearest metal to any H on metal and, where electrons are trapped, the nearby metal or pair of metals whose spheres gain most s electrons in r²SCAN. Beside an H, those must also match the metals that hold the electrons in our DFT code. If that leaves no O or no metal, the most changed one is added, which is that within 4 Å whose 1s level the defect moves most, up or down. In, Ga and Zn count as bonded to O within 2.65, 2.35 and 2.5 Å, and to H within 2.45, 2.2 and 2.25, and H to O within 1.3. Against PySCF's r²SCAN with all electrons in 11 small molecules, the gradients at In, Ga and Zn were on average 10 to 12% too small with the usual potentials, and 2 to 4% with semicore ones, which free the next s and p shells. With either they were about 4% too small at O, and 3% too large at H. In four cells of amorphous InGaZnO₄, semicore potentials raised In's by 10%, Ga's by 9% and Zn's by 4%. No value here is corrected for that. In five defects' cells with the usual potentials, a cutoff of 600 eV or four k-points moved an element's in r²SCAN by under 1% on average. No larger cell was tried, and no second code has repeated a film. Against seven measured couplings of Zn, Ga and O in crystalline oxides and hydroxides, r²SCAN's median miss was 20%, which misses our bar of 15%, LAK's 20% and HSE06's 18%. r²SCAN's were 20 to 26% too small at three Ga, 43% at the one Zn, and up to 17% too large at three O. With semicore potentials, which we tried afterwards, its median miss was 18%. We found none at In or H, or in a film."], "members": [{"note": "Its form is of a sort that in HSE06 is almost never as stable as charge +1, except in Ga-rich films with no In.", "r²SCAN": 0.109, "LAK": 0.113, "HSE06": 0.111}, {"note": "Its form lies over another that a wider search found at its site. Its form is of a sort that in HSE06 is almost never as stable as charge +1, except in Ga-rich films with no In.", "r²SCAN": 0.085, "LAK": 0.088, "HSE06": 0.085}, {"note": "Its form lies over another that a wider search found at its site. Its form is of a sort that in HSE06 is almost never as stable as charge +1, except in Ga-rich films with no In.", "r²SCAN": 0.053, "LAK": 0.055, "HSE06": 0.054}, {"note": "Its form lies over another that a wider search found at its site. Its form is of a sort that in HSE06 is almost never as stable as charge +1, except in Ga-rich films with no In.", "r²SCAN": 0.085, "LAK": 0.088, "HSE06": 0.088}, {"note": "Its form is of a sort that in HSE06 is almost never as stable as charge +1, except in Ga-rich films with no In.", "r²SCAN": 0.041, "LAK": 0.042, "HSE06": 0.043}, {"note": "Its form is of a sort that in HSE06 is almost never as stable as charge +1, except in Ga-rich films with no In.", "r²SCAN": 0.066, "LAK": 0.069, "HSE06": 0.067}, {"note": "Its form lies over another that a wider search found at its site. Its form is of a sort that in HSE06 is almost never as stable as charge +1, except in Ga-rich films with no In.", "r²SCAN": 0.107, "LAK": 0.111, "HSE06": 0.11}, {"note": "Its form lies over another that a wider search found at its site. Its form is of a sort that in HSE06 is almost never as stable as charge +1, except in Ga-rich films with no In.", "r²SCAN": 0.072, "LAK": 0.075, "HSE06": 0.074}, {"note": "Its form is of a sort that in HSE06 is almost never as stable as charge +1, except in Ga-rich films with no In.", "r²SCAN": 0.106, "LAK": 0.11, "HSE06": 0.109}, {"note": "Its form is of a sort that in HSE06 is almost never as stable as charge +1, except in Ga-rich films with no In.", "r²SCAN": 0.06, "HSE06": 0.062}, {"note": "Its form leaves a lasting rearrangement of the film. Its form is of a sort that in HSE06 is almost never as stable as charge +1, except in Ga-rich films with no In.", "r²SCAN": 0.081, "LAK": 0.085, "HSE06": 0.082}, {"note": "Its form is of a sort that in HSE06 is almost never as stable as charge +1, except in Ga-rich films with no In.", "r²SCAN": 0.084, "LAK": 0.087, "HSE06": 0.085}, {"note": "Its form is of a sort that in HSE06 is almost never as stable as charge +1, except in Ga-rich films with no In.", "r²SCAN": 0.071, "HSE06": 0.071}, {"note": "Its form is of a sort that in HSE06 is almost never as stable as charge +1, except in Ga-rich films with no In.", "r²SCAN": 0.083, "LAK": 0.086, "HSE06": 0.086}, {"note": "Its form is of a sort that in HSE06 is almost never as stable as charge +1, except in Ga-rich films with no In.", "r²SCAN": 0.078, "LAK": 0.082, "HSE06": 0.078}, {"note": "Its form lies over another that a wider search found at its site. Its form is of a sort that in HSE06 is almost never as stable as charge +1, except in Ga-rich films with no In.", "r²SCAN": 0.069, "LAK": 0.072, "HSE06": 0.07}, {"note": "Its form is of a sort that in HSE06 is almost never as stable as charge +1, except in Ga-rich films with no In.", "r²SCAN": 0.079, "LAK": 0.083, "HSE06": 0.08}, {"note": "Its form is of a sort that in HSE06 is almost never as stable as charge +1, except in Ga-rich films with no In.", "r²SCAN": 0.085, "LAK": 0.089, "HSE06": 0.086}, {"note": "Its form is of a sort that in HSE06 is almost never as stable as charge +1, except in Ga-rich films with no In.", "r²SCAN": 0.072, "LAK": 0.076}, {"note": "Its form lies over another that a wider search found at its site. Its form is of a sort that in HSE06 is almost never as stable as charge +1, except in Ga-rich films with no In.", "r²SCAN": 0.037, "LAK": 0.039, "HSE06": 0.039}, {"note": "Its form leaves a lasting rearrangement of the film. Its form lies over another that a wider search found at its site. Its form is of a sort that in HSE06 is almost never as stable as charge +1, except in Ga-rich films with no In.", "r²SCAN": 0.078, "LAK": 0.082, "HSE06": 0.079}, {"note": "Its form is of a sort that in HSE06 is almost never as stable as charge +1, except in Ga-rich films with no In.", "r²SCAN": 0.083, "LAK": 0.086, "HSE06": 0.087}, {"note": "Its form is of a sort that in HSE06 is almost never as stable as charge +1, except in Ga-rich films with no In.", "r²SCAN": 0.081, "LAK": 0.085, "HSE06": 0.082}, {"note": "Its form lies over another that a wider search found at its site. Its form is of a sort that in HSE06 is almost never as stable as charge +1, except in Ga-rich films with no In.", "LAK": 0.064}, {"note": "Its form is of a sort that in HSE06 is almost never as stable as charge +1, except in Ga-rich films with no In.", "r²SCAN": 0.044, "LAK": 0.045, "HSE06": 0.045}, {"note": "Its form is of a sort that in HSE06 is almost never as stable as charge +1, except in Ga-rich films with no In.", "r²SCAN": 0.089, "LAK": 0.092, "HSE06": 0.09}, {"note": "Its form is of a sort that in HSE06 is almost never as stable as charge +1, except in Ga-rich films with no In.", "r²SCAN": 0.083, "LAK": 0.086, "HSE06": 0.086}]}, {"quantity": "the size of ²H's C_Q at an H on metal at charge +1, in MHz", "methods_and_checks": ["Plane-wave PAW DFT in VASP 6.6.1, with the potentials In_d, Ga_d_GW, Zn, O and H, at 450 eV, in a periodic amorphous cell of about 72 metal atoms, made self-consistent at the one k-point (¼, ¼, ¼). Each run begins with a rough one in PBEsol, which in a charged cell gives a BRMIX warning, as it starts from neutral atoms. Every run is a single point at a structure that r²SCAN relaxed in our DFT code, in a cell that a learned potential had quenched. A defect's structure is a minimum from a search about one site. It needn't be the lowest there, nor its charge the stable one. The cell has one defect for about 100 O, and a uniform background cancels any charge. Its O are matched to the perfect film's by the least movement, which also names any vacant site, and a distance from the defect is from the nearest of that site and its H. r²SCAN and LAK are meta-GGAs, and HSE06 is a screened hybrid. A quadrupole coupling, as NMR sees it, is C_Q = eQV_zz/h, where V_zz is the largest principal value in size of the electric field gradient at the nucleus, with the atoms at rest and no spin. η is that tensor's asymmetry, from 0 to 1, and near 1 the sign of C_Q means little. Q is 2.85783 for ²H, −25.58 for ¹⁷O, 772 for ¹¹⁵In, 107 for ⁷¹Ga and 122 for ⁶⁷Zn, in mb (Pyykkö, Mol. Phys. 116, 1328, 2018), the last good to 8%. The cores are frozen, so their polarisation is left out. The atoms described are any H, any hydroxyl's O, the nearest metal to any H on metal and, where electrons are trapped, the nearby metal or pair of metals whose spheres gain most s electrons in r²SCAN. Beside an H, those must also match the metals that hold the electrons in our DFT code. If that leaves no O or no metal, the most changed one is added, which is that within 4 Å whose 1s level the defect moves most, up or down. In, Ga and Zn count as bonded to O within 2.65, 2.35 and 2.5 Å, and to H within 2.45, 2.2 and 2.25, and H to O within 1.3. Against PySCF's r²SCAN with all electrons in 11 small molecules, the gradients at In, Ga and Zn were on average 10 to 12% too small with the usual potentials, and 2 to 4% with semicore ones, which free the next s and p shells. With either they were about 4% too small at O, and 3% too large at H. In four cells of amorphous InGaZnO₄, semicore potentials raised In's by 10%, Ga's by 9% and Zn's by 4%. No value here is corrected for that. In five defects' cells with the usual potentials, a cutoff of 600 eV or four k-points moved an element's in r²SCAN by under 1% on average. No larger cell was tried, and no second code has repeated a film. Against seven measured couplings of Zn, Ga and O in crystalline oxides and hydroxides, r²SCAN's median miss was 20%, which misses our bar of 15%, LAK's 20% and HSE06's 18%. r²SCAN's were 20 to 26% too small at three Ga, 43% at the one Zn, and up to 17% too large at three O. With semicore potentials, which we tried afterwards, its median miss was 18%. We found none at In or H, or in a film."], "members": [{"note": "Its form leaves a lasting rearrangement of the film.", "r²SCAN": 0.079, "LAK": 0.082, "HSE06": 0.081}, {"r²SCAN": 0.087, "LAK": 0.09, "HSE06": 0.089}, {"r²SCAN": 0.07}, {"r²SCAN": 0.106, "LAK": 0.11, "HSE06": 0.109}, {"r²SCAN": 0.08, "LAK": 0.083, "HSE06": 0.081}, {"r²SCAN": 0.06}, {"note": "Its form leaves a lasting rearrangement of the film.", "r²SCAN": 0.075, "LAK": 0.078, "HSE06": 0.075}, {"r²SCAN": 0.068, "LAK": 0.07, "HSE06": 0.072}, {"r²SCAN": 0.078, "LAK": 0.081, "HSE06": 0.078}, {"r²SCAN": 0.105, "LAK": 0.109, "HSE06": 0.108}, {"note": "Its form leaves a lasting rearrangement of the film.", "r²SCAN": 0.085, "LAK": 0.088, "HSE06": 0.087}, {"r²SCAN": 0.084, "LAK": 0.088, "HSE06": 0.084}, {"r²SCAN": 0.086, "LAK": 0.09, "HSE06": 0.087}, {"note": "Its form leaves a lasting rearrangement of the film.", "r²SCAN": 0.075, "LAK": 0.078, "HSE06": 0.076}, {"r²SCAN": 0.07}, {"note": "Its form leaves a lasting rearrangement of the film.", "r²SCAN": 0.08, "LAK": 0.083, "HSE06": 0.083}, {"r²SCAN": 0.078, "LAK": 0.081, "HSE06": 0.079}, {"note": "Its form leaves a lasting rearrangement of the film.", "r²SCAN": 0.096, "LAK": 0.1, "HSE06": 0.1}, {"r²SCAN": 0.079, "LAK": 0.082, "HSE06": 0.079}, {"r²SCAN": 0.076, "LAK": 0.079, "HSE06": 0.076}, {"note": "Its form leaves a lasting rearrangement of the film.", "r²SCAN": 0.105, "LAK": 0.109, "HSE06": 0.108}, {"r²SCAN": 0.082, "LAK": 0.086, "HSE06": 0.083}, {"LAK": 0.076, "HSE06": 0.074}]}, {"quantity": "the size of ¹⁷O's C_Q at the most changed O within 4 Å at charge −1 (with two electrons trapped on metals), in MHz", "methods_and_checks": ["Plane-wave PAW DFT in VASP 6.6.1, with the potentials In_d, Ga_d_GW, Zn, O and H, at 450 eV, in a periodic amorphous cell of about 72 metal atoms, made self-consistent at the one k-point (¼, ¼, ¼). Each run begins with a rough one in PBEsol, which in a charged cell gives a BRMIX warning, as it starts from neutral atoms. Every run is a single point at a structure that r²SCAN relaxed in our DFT code, in a cell that a learned potential had quenched. A defect's structure is a minimum from a search about one site. It needn't be the lowest there, nor its charge the stable one. The cell has one defect for about 100 O, and a uniform background cancels any charge. Its O are matched to the perfect film's by the least movement, which also names any vacant site, and a distance from the defect is from the nearest of that site and its H. r²SCAN and LAK are meta-GGAs, and HSE06 is a screened hybrid. A quadrupole coupling, as NMR sees it, is C_Q = eQV_zz/h, where V_zz is the largest principal value in size of the electric field gradient at the nucleus, with the atoms at rest and no spin. η is that tensor's asymmetry, from 0 to 1, and near 1 the sign of C_Q means little. Q is 2.85783 for ²H, −25.58 for ¹⁷O, 772 for ¹¹⁵In, 107 for ⁷¹Ga and 122 for ⁶⁷Zn, in mb (Pyykkö, Mol. Phys. 116, 1328, 2018), the last good to 8%. The cores are frozen, so their polarisation is left out. The atoms described are any H, any hydroxyl's O, the nearest metal to any H on metal and, where electrons are trapped, the nearby metal or pair of metals whose spheres gain most s electrons in r²SCAN. Beside an H, those must also match the metals that hold the electrons in our DFT code. If that leaves no O or no metal, the most changed one is added, which is that within 4 Å whose 1s level the defect moves most, up or down. In, Ga and Zn count as bonded to O within 2.65, 2.35 and 2.5 Å, and to H within 2.45, 2.2 and 2.25, and H to O within 1.3. Against PySCF's r²SCAN with all electrons in 11 small molecules, the gradients at In, Ga and Zn were on average 10 to 12% too small with the usual potentials, and 2 to 4% with semicore ones, which free the next s and p shells. With either they were about 4% too small at O, and 3% too large at H. In four cells of amorphous InGaZnO₄, semicore potentials raised In's by 10%, Ga's by 9% and Zn's by 4%. No value here is corrected for that. In five defects' cells with the usual potentials, a cutoff of 600 eV or four k-points moved an element's in r²SCAN by under 1% on average. No larger cell was tried, and no second code has repeated a film. Against seven measured couplings of Zn, Ga and O in crystalline oxides and hydroxides, r²SCAN's median miss was 20%, which misses our bar of 15%, LAK's 20% and HSE06's 18%. r²SCAN's were 20 to 26% too small at three Ga, 43% at the one Zn, and up to 17% too large at three O. With semicore potentials, which we tried afterwards, its median miss was 18%. We found none at In or H, or in a film."], "members": [{"member": "cell 1, site 136, O 127 (Ga2)", "note": "Its form is of a sort that in HSE06 is almost never as stable as charge +1, except in Ga-rich films with no In.", "r²SCAN": 5.82, "LAK": 5.44, "HSE06": 5.99}, {"member": "cell 1, site 151, O 143 (Ga2Zn)", "note": "Its form lies over another that a wider search found at its site. Its form is of a sort that in HSE06 is almost never as stable as charge +1, except in Ga-rich films with no In.", "r²SCAN": 4.79, "LAK": 4.45, "HSE06": 4.93}, {"member": "cell 1, site 151, from a later search, O 154 (Ga2Zn)", "note": "Its form lies over another that a wider search found at its site. Its form is of a sort that in HSE06 is almost never as stable as charge +1, except in Ga-rich films with no In.", "r²SCAN": 4.67, "LAK": 4.36, "HSE06": 4.84}, {"member": "cell 1, site 154, O 139 (Ga3)", "note": "Its form lies over another that a wider search found at its site. Its form is of a sort that in HSE06 is almost never as stable as charge +1, except in Ga-rich films with no In.", "r²SCAN": 3.89, "LAK": 3.7, "HSE06": 3.97}, {"member": "cell 1, site 154, from a later search, O 152 (Ga3)", "note": "Its form is of a sort that in HSE06 is almost never as stable as charge +1, except in Ga-rich films with no In.", "r²SCAN": 5.33, "LAK": 4.96}, {"note": "Its form is of a sort that in HSE06 is almost never as stable as charge +1, except in Ga-rich films with no In.", "r²SCAN": 5.3, "LAK": 4.96, "HSE06": 5.48}, {"member": "cell 2, site 115, O 146 (Ga3Zn)", "note": "Its form lies over another that a wider search found at its site. Its form is of a sort that in HSE06 is almost never as stable as charge +1, except in Ga-rich films with no In.", "r²SCAN": 2.12, "LAK": 2.12, "HSE06": 2.17}, {"member": "cell 2, site 115, from a later search, O 163 (Ga3)", "note": "Its form lies over another that a wider search found at its site. Its form is of a sort that in HSE06 is almost never as stable as charge +1, except in Ga-rich films with no In.", "r²SCAN": 4.87, "LAK": 4.58, "HSE06": 5.05}, {"note": "Its form is of a sort that in HSE06 is almost never as stable as charge +1, except in Ga-rich films with no In.", "r²SCAN": 5.14, "LAK": 4.83, "HSE06": 5.28}, {"member": "cell 3, site 145, O 114 (Ga2)", "note": "Its form is of a sort that in HSE06 is almost never as stable as charge +1, except in Ga-rich films with no In.", "r²SCAN": 6.75, "LAK": 6.38, "HSE06": 7.0}, {"member": "cell 3, site 162, O 148 (Ga2)", "note": "Its form leaves a lasting rearrangement of the film. Its form is of a sort that in HSE06 is almost never as stable as charge +1, except in Ga-rich films with no In.", "r²SCAN": 5.24, "LAK": 4.89, "HSE06": 5.43}, {"member": "cell 3, site 92, O 73 (Ga2)", "note": "Its form is of a sort that in HSE06 is almost never as stable as charge +1, except in Ga-rich films with no In.", "r²SCAN": 6.64, "LAK": 6.3, "HSE06": 6.83}, {"member": "cell 4, site 130, O 86 (GaZn2)", "note": "Its form is of a sort that in HSE06 is almost never as stable as charge +1, except in Ga-rich films with no In.", "r²SCAN": 4.46, "LAK": 4.32, "HSE06": 4.52}, {"member": "cell 4, site 165, O 134 (Ga3)", "note": "Its form is of a sort that in HSE06 is almost never as stable as charge +1, except in Ga-rich films with no In.", "r²SCAN": 5.12, "LAK": 4.78, "HSE06": 5.33}, {"member": "cell 4, site 169, O 115 (Ga3Zn)", "note": "Its form is of a sort that in HSE06 is almost never as stable as charge +1, except in Ga-rich films with no In.", "r²SCAN": 2.08, "LAK": 2.02, "HSE06": 2.14}, {"member": "cell 5, site 133, O 111 (Ga3)", "note": "Its form lies over another that a wider search found at its site. Its form is of a sort that in HSE06 is almost never as stable as charge +1, except in Ga-rich films with no In.", "r²SCAN": 5.52, "LAK": 5.13, "HSE06": 5.69}, {"member": "cell 5, site 72, O 135 (Ga2Zn)", "note": "Its form is of a sort that in HSE06 is almost never as stable as charge +1, except in Ga-rich films with no In.", "r²SCAN": 4.38, "LAK": 4.01, "HSE06": 4.59}, {"note": "Its form is of a sort that in HSE06 is almost never as stable as charge +1, except in Ga-rich films with no In.", "r²SCAN": 4.1, "LAK": 3.88, "HSE06": 4.21}, {"member": "cell 6, site 113, O 127 (Ga3)", "note": "Its form is of a sort that in HSE06 is almost never as stable as charge +1, except in Ga-rich films with no In.", "r²SCAN": 4.64, "LAK": 4.3, "HSE06": 4.86}, {"note": "Its form lies over another that a wider search found at its site. Its form is of a sort that in HSE06 is almost never as stable as charge +1, except in Ga-rich films with no In.", "r²SCAN": 5.62, "LAK": 5.3, "HSE06": 5.8}, {"member": "cell 6, site 142, O 115 (Ga3)", "note": "Its form leaves a lasting rearrangement of the film. Its form lies over another that a wider search found at its site. Its form is of a sort that in HSE06 is almost never as stable as charge +1, except in Ga-rich films with no In.", "HSE06": 6.07}, {"member": "cell 7, site 167, O 137 (Ga3)", "note": "Its form is of a sort that in HSE06 is almost never as stable as charge +1, except in Ga-rich films with no In.", "r²SCAN": 5.45, "LAK": 5.09, "HSE06": 5.63}, {"member": "cell 7, site 72, O 167 (Ga3)", "note": "Its form is of a sort that in HSE06 is almost never as stable as charge +1, except in Ga-rich films with no In.", "r²SCAN": 3.94, "LAK": 3.62, "HSE06": 4.13}, {"member": "cell 7, site 93, O 113 (Ga2Zn)", "note": "Its form lies over another that a wider search found at its site. Its form is of a sort that in HSE06 is almost never as stable as charge +1, except in Ga-rich films with no In.", "r²SCAN": 5.23, "LAK": 4.89, "HSE06": 5.39}, {"member": "cell 8, site 132, O 164 (Ga2Zn2)", "note": "Its form is of a sort that in HSE06 is almost never as stable as charge +1, except in Ga-rich films with no In.", "r²SCAN": 3.69, "LAK": 3.49, "HSE06": 3.77}, {"member": "cell 8, site 133, O 139 (Ga3)", "note": "Its form is of a sort that in HSE06 is almost never as stable as charge +1, except in Ga-rich films with no In.", "r²SCAN": 5.65, "LAK": 5.36, "HSE06": 5.78}, {"note": "Its form is of a sort that in HSE06 is almost never as stable as charge +1, except in Ga-rich films with no In.", "r²SCAN": 5.52, "LAK": 5.03, "HSE06": 5.76}]}, {"quantity": "the size of ¹⁷O's C_Q at the most changed O within 4 Å at charge +1, in MHz", "methods_and_checks": ["Plane-wave PAW DFT in VASP 6.6.1, with the potentials In_d, Ga_d_GW, Zn, O and H, at 450 eV, in a periodic amorphous cell of about 72 metal atoms, made self-consistent at the one k-point (¼, ¼, ¼). Each run begins with a rough one in PBEsol, which in a charged cell gives a BRMIX warning, as it starts from neutral atoms. Every run is a single point at a structure that r²SCAN relaxed in our DFT code, in a cell that a learned potential had quenched. A defect's structure is a minimum from a search about one site. It needn't be the lowest there, nor its charge the stable one. The cell has one defect for about 100 O, and a uniform background cancels any charge. Its O are matched to the perfect film's by the least movement, which also names any vacant site, and a distance from the defect is from the nearest of that site and its H. r²SCAN and LAK are meta-GGAs, and HSE06 is a screened hybrid. A quadrupole coupling, as NMR sees it, is C_Q = eQV_zz/h, where V_zz is the largest principal value in size of the electric field gradient at the nucleus, with the atoms at rest and no spin. η is that tensor's asymmetry, from 0 to 1, and near 1 the sign of C_Q means little. Q is 2.85783 for ²H, −25.58 for ¹⁷O, 772 for ¹¹⁵In, 107 for ⁷¹Ga and 122 for ⁶⁷Zn, in mb (Pyykkö, Mol. Phys. 116, 1328, 2018), the last good to 8%. The cores are frozen, so their polarisation is left out. The atoms described are any H, any hydroxyl's O, the nearest metal to any H on metal and, where electrons are trapped, the nearby metal or pair of metals whose spheres gain most s electrons in r²SCAN. Beside an H, those must also match the metals that hold the electrons in our DFT code. If that leaves no O or no metal, the most changed one is added, which is that within 4 Å whose 1s level the defect moves most, up or down. In, Ga and Zn count as bonded to O within 2.65, 2.35 and 2.5 Å, and to H within 2.45, 2.2 and 2.25, and H to O within 1.3. Against PySCF's r²SCAN with all electrons in 11 small molecules, the gradients at In, Ga and Zn were on average 10 to 12% too small with the usual potentials, and 2 to 4% with semicore ones, which free the next s and p shells. With either they were about 4% too small at O, and 3% too large at H. In four cells of amorphous InGaZnO₄, semicore potentials raised In's by 10%, Ga's by 9% and Zn's by 4%. No value here is corrected for that. In five defects' cells with the usual potentials, a cutoff of 600 eV or four k-points moved an element's in r²SCAN by under 1% on average. No larger cell was tried, and no second code has repeated a film. Against seven measured couplings of Zn, Ga and O in crystalline oxides and hydroxides, r²SCAN's median miss was 20%, which misses our bar of 15%, LAK's 20% and HSE06's 18%. r²SCAN's were 20 to 26% too small at three Ga, 43% at the one Zn, and up to 17% too large at three O. With semicore potentials, which we tried afterwards, its median miss was 18%. We found none at In or H, or in a film."], "members": [{"member": "cell 1, site 136, O 134 (Ga2Zn)", "note": "Its form leaves a lasting rearrangement of the film.", "r²SCAN": 3.85, "LAK": 3.54, "HSE06": 4.05}, {"member": "cell 1, site 151, O 99 (Ga3)", "r²SCAN": 5.94, "LAK": 5.57, "HSE06": 6.13}, {"member": "cell 1, site 154, O 152 (Ga3)", "r²SCAN": 4.74, "LAK": 4.36, "HSE06": 4.94}, {"r²SCAN": 5.18, "LAK": 4.87, "HSE06": 5.38}, {"member": "cell 2, site 115, O 79 (Ga2Zn)", "r²SCAN": 5.18, "LAK": 4.87, "HSE06": 5.33}, {"r²SCAN": 5.14, "LAK": 4.9, "HSE06": 5.23}, {"member": "cell 3, site 145, O 94 (Ga2Zn)", "note": "Its form leaves a lasting rearrangement of the film.", "r²SCAN": 3.65, "LAK": 3.3, "HSE06": 3.86}, {"member": "cell 3, site 162, O 165 (Ga3)", "r²SCAN": 6.79, "LAK": 6.49, "HSE06": 6.96}, {"member": "cell 3, site 92, O 159 (Ga2Zn)", "r²SCAN": 6.14, "LAK": 5.82, "HSE06": 6.26}, {"member": "cell 4, site 130, O 90 (Ga3)", "r²SCAN": 6.53, "LAK": 6.06, "HSE06": 6.75}, {"member": "cell 4, site 165, O 134 (Ga3)", "note": "Its form leaves a lasting rearrangement of the film.", "LAK": 5.26, "HSE06": 5.71}, {"member": "cell 4, site 169, O 115 (Ga2Zn)", "r²SCAN": 5.12, "LAK": 4.86, "HSE06": 5.29}, {"member": "cell 5, site 133, O 97 (Ga2Zn)", "r²SCAN": 5.0, "LAK": 4.72, "HSE06": 5.12}, {"member": "cell 5, site 72, O 130 (Ga3Zn)", "note": "Its form leaves a lasting rearrangement of the film.", "r²SCAN": 2.93, "LAK": 2.75, "HSE06": 3.0}, {"member": "cell 6, site 113, O 152 (Ga3)", "note": "Its form leaves a lasting rearrangement of the film.", "r²SCAN": 4.25, "LAK": 4.04, "HSE06": 4.33}, {"r²SCAN": 5.28, "LAK": 4.93, "HSE06": 5.43}, {"member": "cell 6, site 142, O 98 (Ga2)", "note": "Its form leaves a lasting rearrangement of the film.", "r²SCAN": 4.25, "LAK": 3.96, "HSE06": 4.46}, {"member": "cell 7, site 167, O 168 (Ga2Zn)", "HSE06": 5.75}, {"member": "cell 7, site 72, O 167 (Ga3)", "r²SCAN": 5.62, "LAK": 5.32, "HSE06": 5.78}, {"member": "cell 7, site 93, O 134 (Ga3)", "note": "Its form leaves a lasting rearrangement of the film.", "r²SCAN": 4.06, "LAK": 3.82, "HSE06": 4.18}, {"member": "cell 8, site 132, O 134 (Ga3)", "r²SCAN": 4.29, "LAK": 4.05, "HSE06": 4.43}, {"member": "cell 8, site 133, O 114 (Ga3)", "r²SCAN": 5.57, "LAK": 5.25, "HSE06": 5.71}]}, {"quantity": "the size of ⁶⁷Zn's C_Q at a metal with a share of the trapped electrons at charge −1 (with two electrons trapped on metals), in MHz", "methods_and_checks": ["Plane-wave PAW DFT in VASP 6.6.1, with the potentials In_d, Ga_d_GW, Zn, O and H, at 450 eV, in a periodic amorphous cell of about 72 metal atoms, made self-consistent at the one k-point (¼, ¼, ¼). Each run begins with a rough one in PBEsol, which in a charged cell gives a BRMIX warning, as it starts from neutral atoms. Every run is a single point at a structure that r²SCAN relaxed in our DFT code, in a cell that a learned potential had quenched. A defect's structure is a minimum from a search about one site. It needn't be the lowest there, nor its charge the stable one. The cell has one defect for about 100 O, and a uniform background cancels any charge. Its O are matched to the perfect film's by the least movement, which also names any vacant site, and a distance from the defect is from the nearest of that site and its H. r²SCAN and LAK are meta-GGAs, and HSE06 is a screened hybrid. A quadrupole coupling, as NMR sees it, is C_Q = eQV_zz/h, where V_zz is the largest principal value in size of the electric field gradient at the nucleus, with the atoms at rest and no spin. η is that tensor's asymmetry, from 0 to 1, and near 1 the sign of C_Q means little. Q is 2.85783 for ²H, −25.58 for ¹⁷O, 772 for ¹¹⁵In, 107 for ⁷¹Ga and 122 for ⁶⁷Zn, in mb (Pyykkö, Mol. Phys. 116, 1328, 2018), the last good to 8%. The cores are frozen, so their polarisation is left out. The atoms described are any H, any hydroxyl's O, the nearest metal to any H on metal and, where electrons are trapped, the nearby metal or pair of metals whose spheres gain most s electrons in r²SCAN. Beside an H, those must also match the metals that hold the electrons in our DFT code. If that leaves no O or no metal, the most changed one is added, which is that within 4 Å whose 1s level the defect moves most, up or down. In, Ga and Zn count as bonded to O within 2.65, 2.35 and 2.5 Å, and to H within 2.45, 2.2 and 2.25, and H to O within 1.3. Against PySCF's r²SCAN with all electrons in 11 small molecules, the gradients at In, Ga and Zn were on average 10 to 12% too small with the usual potentials, and 2 to 4% with semicore ones, which free the next s and p shells. With either they were about 4% too small at O, and 3% too large at H. In four cells of amorphous InGaZnO₄, semicore potentials raised In's by 10%, Ga's by 9% and Zn's by 4%. No value here is corrected for that. In five defects' cells with the usual potentials, a cutoff of 600 eV or four k-points moved an element's in r²SCAN by under 1% on average. No larger cell was tried, and no second code has repeated a film. Against seven measured couplings of Zn, Ga and O in crystalline oxides and hydroxides, r²SCAN's median miss was 20%, which misses our bar of 15%, LAK's 20% and HSE06's 18%. r²SCAN's were 20 to 26% too small at three Ga, 43% at the one Zn, and up to 17% too large at three O. With semicore potentials, which we tried afterwards, its median miss was 18%. We found none at In or H, or in a film."], "members": [{"member": "cell 1, site 151, from a later search, Zn 62 (3 O)", "note": "Its form lies over another that a wider search found at its site. Its form is of a sort that in HSE06 is almost never as stable as charge +1, except in Ga-rich films with no In.", "r²SCAN": 20.5, "LAK": 21.6, "HSE06": 22.0}, {"member": "cell 5, site 133, Zn 69 (3 O)", "note": "Its form lies over another that a wider search found at its site. Its form is of a sort that in HSE06 is almost never as stable as charge +1, except in Ga-rich films with no In.", "r²SCAN": 12.9, "LAK": 13.5, "HSE06": 13.5}], "agreement": {"margin": 0.2, "all methods": {"on_each_member's_sign": {"agree": 2, "disagree": 0}, "on_each_pair's_order": {"agree": 1, "disagree": 0}}, "LAK against r²SCAN": {"on_each_member's_sign": {"agree": 2, "disagree": 0}, "on_each_pair's_order": {"agree": 1, "disagree": 0}, "mean_difference": 0.85, "mean_absolute_difference_in_changes_between_members_as_percent_of_their_mean_size": 6.6}, "HSE06 against r²SCAN": {"on_each_member's_sign": {"agree": 2, "disagree": 0}, "on_each_pair's_order": {"agree": 1, "disagree": 0}, "mean_difference": 1.05, "mean_absolute_difference_as_percent_of_the_mean_size": 6.3, "mean_absolute_difference_in_changes_between_members_as_percent_of_their_mean_size": 11.8}}}, {"quantity": "the size of ⁶⁷Zn's C_Q at the nearest metal to an H on metal at charge −1 (with two electrons trapped on metals), in MHz", "methods_and_checks": ["Plane-wave PAW DFT in VASP 6.6.1, with the potentials In_d, Ga_d_GW, Zn, O and H, at 450 eV, in a periodic amorphous cell of about 72 metal atoms, made self-consistent at the one k-point (¼, ¼, ¼). Each run begins with a rough one in PBEsol, which in a charged cell gives a BRMIX warning, as it starts from neutral atoms. Every run is a single point at a structure that r²SCAN relaxed in our DFT code, in a cell that a learned potential had quenched. A defect's structure is a minimum from a search about one site. It needn't be the lowest there, nor its charge the stable one. The cell has one defect for about 100 O, and a uniform background cancels any charge. Its O are matched to the perfect film's by the least movement, which also names any vacant site, and a distance from the defect is from the nearest of that site and its H. r²SCAN and LAK are meta-GGAs, and HSE06 is a screened hybrid. A quadrupole coupling, as NMR sees it, is C_Q = eQV_zz/h, where V_zz is the largest principal value in size of the electric field gradient at the nucleus, with the atoms at rest and no spin. η is that tensor's asymmetry, from 0 to 1, and near 1 the sign of C_Q means little. Q is 2.85783 for ²H, −25.58 for ¹⁷O, 772 for ¹¹⁵In, 107 for ⁷¹Ga and 122 for ⁶⁷Zn, in mb (Pyykkö, Mol. Phys. 116, 1328, 2018), the last good to 8%. The cores are frozen, so their polarisation is left out. The atoms described are any H, any hydroxyl's O, the nearest metal to any H on metal and, where electrons are trapped, the nearby metal or pair of metals whose spheres gain most s electrons in r²SCAN. Beside an H, those must also match the metals that hold the electrons in our DFT code. If that leaves no O or no metal, the most changed one is added, which is that within 4 Å whose 1s level the defect moves most, up or down. In, Ga and Zn count as bonded to O within 2.65, 2.35 and 2.5 Å, and to H within 2.45, 2.2 and 2.25, and H to O within 1.3. Against PySCF's r²SCAN with all electrons in 11 small molecules, the gradients at In, Ga and Zn were on average 10 to 12% too small with the usual potentials, and 2 to 4% with semicore ones, which free the next s and p shells. With either they were about 4% too small at O, and 3% too large at H. In four cells of amorphous InGaZnO₄, semicore potentials raised In's by 10%, Ga's by 9% and Zn's by 4%. No value here is corrected for that. In five defects' cells with the usual potentials, a cutoff of 600 eV or four k-points moved an element's in r²SCAN by under 1% on average. No larger cell was tried, and no second code has repeated a film. Against seven measured couplings of Zn, Ga and O in crystalline oxides and hydroxides, r²SCAN's median miss was 20%, which misses our bar of 15%, LAK's 20% and HSE06's 18%. r²SCAN's were 20 to 26% too small at three Ga, 43% at the one Zn, and up to 17% too large at three O. With semicore potentials, which we tried afterwards, its median miss was 18%. We found none at In or H, or in a film."], "members": [{"member": "cell 1, site 154, Zn 70 (4 O and 1 H)", "note": "Its form lies over another that a wider search found at its site. Its form is of a sort that in HSE06 is almost never as stable as charge +1, except in Ga-rich films with no In.", "r²SCAN": 28.6, "LAK": 29.4, "HSE06": 29.2}, {"member": "cell 1, site 154, from a later search, Zn 70 (3 O and 1 H)", "note": "Its form is of a sort that in HSE06 is almost never as stable as charge +1, except in Ga-rich films with no In.", "r²SCAN": 26.5, "LAK": 26.8, "HSE06": 27.8}, {"note": "Its form lies over another that a wider search found at its site. Its form is of a sort that in HSE06 is almost never as stable as charge +1, except in Ga-rich films with no In.", "r²SCAN": 19.0, "LAK": 19.6, "HSE06": 19.5}, {"member": "cell 7, site 167, Zn 70 (3 O and 1 H)", "note": "Its form is of a sort that in HSE06 is almost never as stable as charge +1, except in Ga-rich films with no In.", "r²SCAN": 13.6, "LAK": 13.7, "HSE06": 14.1}], "agreement": {"margin": 0.2, "all methods": {"on_each_member's_sign": {"agree": 4, "disagree": 0}, "on_each_pair's_order": {"agree": 6, "disagree": 0}}, "LAK against r²SCAN": {"on_each_member's_sign": {"agree": 4, "disagree": 0}, "on_each_pair's_order": {"agree": 6, "disagree": 0}, "mean_difference": 0.45, "mean_absolute_difference_as_percent_of_the_mean_size": 2.1, "mean_absolute_difference_in_changes_between_members_as_percent_of_their_mean_size": 4.6}, "HSE06 against r²SCAN": {"on_each_member's_sign": {"agree": 4, "disagree": 0}, "on_each_pair's_order": {"agree": 6, "disagree": 0}, "mean_difference": 0.725, "mean_absolute_difference_as_percent_of_the_mean_size": 3.3, "mean_absolute_difference_in_changes_between_members_as_percent_of_their_mean_size": 4.8}}}]}